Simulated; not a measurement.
{"formula": "CuMgAs2O7", "space_group": "P2_1/c", "property": "lattice thermal conductivity", "of": {"temperature_K": 300}, "method": {"name": "the phonons' Boltzmann equation with three-phonon, four-phonon and isotope scattering but none by spins, and wave-like tunnelling between branches, on forces from r²SCAN", "program": "The DFT code, phono3py 4.13 and FourPhonon 1.3, with our own scripts for the force constants", "known_error": "In our test of r²SCAN near 300 K on 44 crystals that are bonded in three dimensions, it lay typically 13% above single crystals' measured values and 50% above polycrystals', and one in ten was off by a factor of 2. None of those was a metal or a magnet, or held hydrogen."}, "notes": ["The crystal is taken as perfectly ordered, and any mixing of its elements on one kind of site, as in a solid solution, would usually lower the conductivity, and greatly if their masses differ widely.", "The conductivity is a mean over directions, for the perfect lattice as it is at 0 K, whether or not that survives to this temperature.", "The force constants were fitted to the forces in 70 randomly displaced supercells, with Born charges found by perturbation theory with PBEsol+U, on the crystal as relaxed in that, with a U of 7 eV on Cu.", "The forces are those of the antiferromagnetic state that was calculated, at 0 K. Heat that the spins carry is left out, and so is their scattering of phonons. That scattering would lower the lattice's part, above all where the spins are disordered. In our test at 300 K, MnF₂, MnO and MnTe, and NiO and Fe₂O₃ with a U, came out at 0.7 to 1.4 times their measured conductivities, but Cr₂O₃ at 3.4 times.", "The strongest bonds set the cubic forces' share, which says little of a loosely held atom.", "The carriers' medians are weighted by the heat that each mode carries, and that of the free path needn't be the product of the other two. These medians follow whichever modes still carry the heat, so more scattering can raise them.", "Branches are counted from the lowest at each wavevector.", "The phonons' mesh has 125 wavevectors, and a listed mode's share of the heat is that of all its equivalent wavevectors together. The modes nearest Γ also stand for the longer waves that the mesh misses, so their shares, and those of the lowest frequencies, depend on the mesh. The four-phonon rates are sampled at random, so the lifetime and share of a mode that is scattered mostly that way can be far off.", "Tunnelling between branches is in the conductivity, and is left out of the shares of the heat and of the medians.", "An element's sites are numbered in the order in which the structure lists them.", "The heat capacity and the diffusivity too are the vibrations' alone.", "Wavevectors q are in the reciprocal axes of the conventional cell.", "The remaining notes are on the crystal's structure and ground state.", "r²SCAN can choose the wrong magnetic order, or give one to a crystal that really has none."], "caution": "The crystal's structure or ground state is in some doubt; see the notes after the results.", "structure": {"cell": {"a": 7.107, "b": 8.422, "c": 9.572, "beta": 113.09}, "sites": [["Cu", "4e", 0.2059, 0.0624, 0.3366], ["Mg", "4e", 0.2641, 0.0683, 0.891], ["As", "4e", 0.0375, 0.7239, 0.9675], ["As", "4e", 0.4534, 0.7329, 0.2661], ["O", "4e", 0.0083, 0.0772, 0.6613], ["O", "4e", 0.068, 0.6011, 0.401], ["O", "4e", 0.1334, 0.234, 0.4506], ["O", "4e", 0.2641, 0.652, 0.1036], ["O", "4e", 0.3478, 0.2436, 0.2885], ["O", "4e", 0.3922, 0.5906, 0.8106], ["O", "4e", 0.486, 0.5935, 0.397]], "relaxed_in": "r²SCAN", "starting_structure": "a calculated one from the Materials Project"}, "values": {"conductivity_W_per_m_K": 2.4, "conductivity_by_axis_W_per_m_K": {"a": 2.5, "b": 2.6, "c": 2.5}, "principal_conductivities_W_per_m_K": [1.7, 2.6, 2.9], "isotopically_pure_conductivity_W_per_m_K": 2.4, "conductivity_in_100_nm_grains_W_per_m_K": 2.0, "conductivity_by_axis_within_one_100_nm_grain_W_per_m_K": {"a": 2.1, "b": 2.1, "c": 2.0}, "frequency_below_which_heat_is_carried_in_100_nm_grains_cm-1": {"50%": 63, "90%": 232}, "percent_of_heat_by_the_lowest_three_branches_in_100_nm_grains": 56, "lattice_thermal_diffusivity_mm2_per_s": 0.96, "isochoric_heat_capacity_MJ_per_m3_K": 2.51, "heat_carriers": {"median_free_path_nm": 28, "median_speed_km_per_s": 3.1, "median_lifetime_ps": 7.0, "percent_of_heat_capacity_that_carries_half_the_heat": 0.38}, "frequency_below_which_heat_is_carried_cm-1": {"50%": 48, "90%": 198}, "percent_of_heat_by_frequency_cm-1": {"0 to 50": 52, "50 to 100": 28, "100 to 150": 6, "150 to 200": 4, "200 to 250": 3, "250 to 300": 1, "300 to 350": 2, "over 350": 3}, "percent_of_heat_by_branch": {"1": 27, "2": 27, "3": 12, "4": 1, "5": 7, "6": 1, "7 to 132": 25}, "modes_that_carry_the_most_heat": [{"branch": 2, "at": "q = (0, 0, 1/5)", "equivalent_wavevectors": 2, "frequency_cm-1": 26, "speed_km_per_s": 3.5, "lifetime_ps": 35, "percent_of_heat": 5.1}, {"branch": 1, "at": "q = (0, 0, 1/5)", "equivalent_wavevectors": 2, "frequency_cm-1": 24, "speed_km_per_s": 3.7, "lifetime_ps": 26, "percent_of_heat": 4.1}, {"branch": 1, "at": "q = (0, 1/5, 0)", "equivalent_wavevectors": 2, "frequency_cm-1": 24, "speed_km_per_s": 3.0, "lifetime_ps": 36, "percent_of_heat": 4.0}, {"branch": 2, "at": "q = (0, 1/5, 0)", "equivalent_wavevectors": 2, "frequency_cm-1": 34, "speed_km_per_s": 4.2, "lifetime_ps": 17, "percent_of_heat": 3.9}, {"branch": 1, "at": "q = (0, 1/5, 1/5)", "equivalent_wavevectors": 4, "frequency_cm-1": 34, "speed_km_per_s": 3.1, "lifetime_ps": 16, "percent_of_heat": 3.2}, {"branch": 2, "at": "q = (1/5, 1/5, −1/5)", "equivalent_wavevectors": 4, "frequency_cm-1": 45, "speed_km_per_s": 3.4, "lifetime_ps": 12, "percent_of_heat": 3.2}, {"branch": 2, "at": "q = (1/5, 1/5, 0)", "equivalent_wavevectors": 4, "frequency_cm-1": 45, "speed_km_per_s": 3.2, "lifetime_ps": 13, "percent_of_heat": 3.1}, {"branch": 3, "at": "q = (0, 1/5, 0)", "equivalent_wavevectors": 2, "frequency_cm-1": 53, "speed_km_per_s": 5.9, "lifetime_ps": 6.9, "percent_of_heat": 3.0}], "heat_capacity_weighted_anharmonic_linewidth_percent_of_frequency": 3.7, "cubic_forces_at_classical_thermal_displacements_percent_of_harmonic": 16, "four_phonon_percent_of_heat_carrying_phonons_scattering": 23, "tunnelling_percent_of_conductivity": 29}, "ground_state": {"method": "r²SCAN", "program": "dft", "energy_above_hull_meV_per_atom": 3, "magnetic_order": "antiferromagnetic"}, "notes_on_the_results": {"notes": ["The direction of the lowest principal value lies 33° from the normal to b and c.", "The conductivity would be 27% higher without four-phonon scattering, and unchanged in the relaxation-time approximation.", "Our own correction for the longest sound waves, which phono3py's mesh samples poorly, gives 15% of the conductivity.", "The grains' walls are taken to scatter every phonon. The conductivity in grains includes 0.69 W/(m K) of tunnelling, which was calculated again with the walls' scattering added to the modes' widths. The values by axis within one grain include tunnelling.", "Tunnelling isn't calculated again for the mean values without four-phonon scattering and with one isotope of each element, but is held at 0.69 W/(m K).", "By the fitted force constants, the lowest optical mode at Γ is 58 cm⁻¹, with 55% of its kinetic energy on O (36% on O6 and 12% on O4), 22% on As (18% on As2) and 22% on Cu; and the lowest mode of the waves that double the cell, at q = (0, 1/2, 0), is 54 cm⁻¹, with 40% of its kinetic energy on As (25% on As2 and 16% on As1), 36% on O (14% on O6) and 20% on Cu. A mode can be low because its atoms are heavy, so these shares needn't show which atom is held most loosely.", "A separate calculation of its harmonic spectrum, by frozen waves, found no imaginary mode at its own wavevectors.", "The remaining notes are on the crystal's structure and ground state.", "Without a U, the gap in r²SCAN of a compound with moments on an open d shell can be several times too narrow."]}, "run_times": {"this_property": ["Drawing of randomly displaced supercells: 7 s on 4 vCPUs (AMD EPYC).", "r²SCAN single point, 74 runs (spin-polarised): from 25 s (132 atoms, 4 k-points) to 6.5 min (220 atoms, 4 k-points) on 16 vCPUs, summing to 2.2 h.", "PBEsol+U single point, 3 runs (44 atoms, spin-polarised): from 14 s (24 k-points) to 83 s (72 k-points) on 16 vCPUs, summing to 2.1 min.", "PBEsol+U search for the lowest filling of the orbitals (44 atoms, 6 k-points, spin-polarised, light settings): 47 s on 4 vCPUs (AMD EPYC).", "PBEsol+U relaxation (44 atoms, 24 k-points, spin-polarised, 7 steps): 38 s on 16 vCPUs (AMD EPYC).", "PBEsol+U single point with band energies, 3 runs (44 atoms, 72 k-points, spin-polarised): from 2.7 min (bands at 21 k-points) to 4.8 min (bands at 88 k-points) on 16 vCPUs (Intel Xeon), summing to 12 min.", "PBEsol+U DFPT permittivity and Born charges with their ground state (44 atoms, 30 k-points, further k-points of its own for the field's response, spin-polarised): 7.8 min on 16 vCPUs (Intel Xeon).", "phono3py and FourPhonon, phonon Boltzmann transport with three-phonon scattering and randomly sampled four-phonon processes, after a fit of force constants to given forces (44 atoms, 125 three-phonon q-points): 18 min on 16 vCPUs (AMD EPYC).", "Together these used 45 vCPU-hours."]}}